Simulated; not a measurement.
{"formula": "MgPdO3", "space_group": "R3c", "property": "band gap under pressure", "method": {"name": "r²SCAN, from cells of slightly less and more volume with the shape and atoms relaxed, at 0 K", "program": "dft", "known_error": "In our tests of r²SCAN on nine mostly stiff crystals without moments, the gap's dE/d ln V was on average 1.0 eV from the measured one and its dE/dP 7 meV per GPa, though a soft crystal's error per GPa can be many times that."}, "caution": "The crystal's structure or ground state is in some doubt; see the notes after the results.", "structure": {"cell": {"a": 5.121, "c": 13.665}, "sites": [["Mg", "6a", 0, 0, 0], ["Pd", "6a", 0, 0, 0.2026], ["O", "18b", 0.0372, 0.3626, 0.2724]], "relaxed_in": "r²SCAN", "starting_structure": "a calculated one from the Open Quantum Materials Database"}, "values": {"gap_slope_with_pressure_meV_per_GPa": 12.5, "gap_slope_with_log_volume_eV": -2.33, "least_direct_gap_slope_with_log_volume_eV": -2.33, "hydrostatic_bulk_modulus_GPa": 187}, "ground_state": {"method": "r²SCAN", "program": "dft", "energy_above_hull_meV_per_atom": 33, "band_gap_eV": 1.01, "magnetic_order": "none"}, "notes_on_the_results": {"notes": ["With 2% less and more volume (steps of 0.02 in ln V), and the shape and atoms relaxed, the pressure changes by +3.90 and −3.56 GPa, which is a bulk modulus of 187 GPa. Each 1% of volume changes a by 0.31% and c by 0.38%.", "The r²SCAN gap changes by +48 meV when squeezed and by −46 meV when stretched, so dE/d ln V is −2.33 eV and dE/dP is 12.5 meV per GPa.", "The gap stays direct, so the least direct gap has nearly the same slope.", "The remaining notes are on the crystal's structure and ground state.", "In our tests on compounds of Rh, Ir, Pd, Pt or Au with oxygen or a halogen, so narrow a gap in r²SCAN was typically 45 to 65% narrower than HSE06's, which may itself be too wide."]}, "run_times": {"this_property": ["r²SCAN relaxation in a fixed cell, 5 runs (10 atoms, 432 k-points): from 8 s (2 steps) to 24 s (4 steps) on 16 vCPUs (AMD EPYC), summing to 62 s.", "r²SCAN single point with band energies, 3 runs (10 atoms, bands at 32 k-points): from 8 s (108 k-points) to 10 s (6×6×6 k-mesh) on 4 vCPUs (AMD EPYC), summing to 26 s.", "Together these used 18 vCPU-minutes."]}}